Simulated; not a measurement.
{"series": "Core levels after adsorption of the hydrides of C, N, O and F on bare cubic TaN(100), distorted", "what_changes": "the element", "about": "These values are gathered from the members' own records, and the series may have further members that aren't given here. A pair of members is compared in the methods that have both. The methods disagree on it if two put it in opposite orders, each by more than any stated margin, and it's otherwise too close to tell if one is within that margin. Signs are counted likewise. A percentage is null where the mean size is within the margin. Agreement between methods doesn't show that they're right.", "quantities": [{"quantity": "shift of the named atom's line from the free molecule's, in eV", "methods_and_checks": ["Plane-wave PAW DFT in VASP 6.6.1, as the difference of total energies with and without a core hole, corrected on a surface for the hole's periodic images. Each functional takes the same structure, which r²SCAN+rVV10 in our DFT code relaxed, mostly from a learned potential's proposal. Each element's binding energies are tied to one measured line, so the functionals' agreement on their size shows little, and it's their changes between members that test them. The runs have a frozen core, and on our test molecules r²SCAN's 2p shifts of Al, Si, P and S were on average 6 to 7% larger than all-electron PySCF's, by up to 0.6 eV, and some metals' were off by as large a share or more. A small shift whose initial- and final-state parts nearly cancel can be off by a larger one. A member with unlike atoms of an element gives the sort that its note names. Unless the quantity names an element, that atom can be of another element from one member to the next, as the one that binds comes first. Outside metals each face has its own zero, its vacuum level, so a change of binding energy between faces includes that of their potentials, and spectra wouldn't show it as it stands. Members can differ in their site and coverage, and their own records have the known errors."], "members": [{"member": "NH3", "note": "1s of N in NH3, bonded to 3 H, and to Ta of the surface; counted from free NH3's N bonded to 3 H; its own record has a doubt; its sort is unchecked against measurements. Here the slab is probably too thin or too distorted, so Ta's lines may be off by 0.8 eV, which can be most of a shift, and others are less sure.", "r²SCAN": -1.12, "RPBE": -1.35, "PBEsol": -1.07}, {"member": "H2O", "note": "1s of O in H2O, bonded to 2 H, and to Ta of the surface; counted from free H2O's O bonded to 2 H; its own record has a doubt; its sort is unchecked against measurements. Here the slab is probably too thin or too distorted, so Ta's lines may be off by 0.8 eV, which can be most of a shift, and others are less sure.", "r²SCAN": -2.0, "RPBE": -2.28, "PBEsol": -1.97}], "agreement": {"margin": 0.1, "all methods": {"on_each_member's_sign": {"agree": 2, "disagree": 0}, "on_each_pair's_order": {"agree": 1, "disagree": 0}}, "RPBE against r²SCAN": {"on_each_member's_sign": {"agree": 2, "disagree": 0}, "on_each_pair's_order": {"agree": 1, "disagree": 0}, "mean_difference": -0.255, "mean_absolute_difference_as_percent_of_the_mean_size": 16.3, "mean_absolute_difference_in_changes_between_members_as_percent_of_their_mean_size": 5.7}, "PBEsol against r²SCAN": {"on_each_member's_sign": {"agree": 2, "disagree": 0}, "on_each_pair's_order": {"agree": 1, "disagree": 0}, "mean_difference": 0.04, "mean_absolute_difference_as_percent_of_the_mean_size": 2.6, "mean_absolute_difference_in_changes_between_members_as_percent_of_their_mean_size": 2.3}}}, {"quantity": "shift from the substrate's own line, of a surface atom that the species has changed, in eV", "methods_and_checks": ["Plane-wave PAW DFT in VASP 6.6.1, as the difference of total energies with and without a core hole, corrected on a surface for the hole's periodic images. Each functional takes the same structure, which r²SCAN+rVV10 in our DFT code relaxed, mostly from a learned potential's proposal. Each element's binding energies are tied to one measured line, so the functionals' agreement on their size shows little, and it's their changes between members that test them. The runs have a frozen core, and on our test molecules r²SCAN's 2p shifts of Al, Si, P and S were on average 6 to 7% larger than all-electron PySCF's, by up to 0.6 eV, and some metals' were off by as large a share or more. A small shift whose initial- and final-state parts nearly cancel can be off by a larger one. A member with unlike atoms of an element gives the sort that its note names. Unless the quantity names an element, that atom can be of another element from one member to the next, as the one that binds comes first. Outside metals each face has its own zero, its vacuum level, so a change of binding energy between faces includes that of their potentials, and spectra wouldn't show it as it stands. Members can differ in their site and coverage, and their own records have the known errors."], "members": [{"member": "NH3", "note": "4f7/2 of surface Ta bonded to 5 N, and to N of the species; its own record has a doubt; its sort is unchecked against measurements. Here the slab is probably too thin or too distorted, so Ta's lines may be off by 0.8 eV, which can be most of a shift, and others are less sure.", "r²SCAN": -0.13, "RPBE": -0.17, "PBEsol": -0.17}, {"member": "H2O", "note": "4f7/2 of surface Ta bonded to 5 N, and to O of the species; its own record has a doubt; its sort is unchecked against measurements. Here the slab is probably too thin or too distorted, so Ta's lines may be off by 0.8 eV, which can be most of a shift, and others are less sure.", "r²SCAN": -0.11, "RPBE": -0.14, "PBEsol": -0.14}], "agreement": {"margin": 0.1, "all methods": {"on_each_member's_sign": {"agree": 2, "disagree": 0}, "on_each_pair's_order": {"agree": 0, "disagree": 0, "too_close_to_tell": 1}}, "RPBE against r²SCAN": {"on_each_member's_sign": {"agree": 2, "disagree": 0}, "on_each_pair's_order": {"agree": 0, "disagree": 0, "too_close_to_tell": 1}, "mean_difference": -0.035, "mean_absolute_difference_as_percent_of_the_mean_size": 29.2, "mean_absolute_difference_in_changes_between_members_as_percent_of_their_mean_size": null}, "PBEsol against r²SCAN": {"on_each_member's_sign": {"agree": 2, "disagree": 0}, "on_each_pair's_order": {"agree": 0, "disagree": 0, "too_close_to_tell": 1}, "mean_difference": -0.035, "mean_absolute_difference_as_percent_of_the_mean_size": 29.2, "mean_absolute_difference_in_changes_between_members_as_percent_of_their_mean_size": null}}}]}